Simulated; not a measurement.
{"formula": "GdVO3", "space_group": "Pc", "property": "electronic permittivity and Born charges", "method": {"name": "HSE06 perturbation theory, with the ions held, on the structure from r²SCAN+U (U = 1 eV on V), in its magnetic order and averaged over that order's domains", "program": "our DFT code", "known_error": "In our tests of HSE06 on 15 magnetic insulators, beside four in which it gave no value or didn't finish, the electronic permittivity was typically 6% from the measured one, and no crystal's mean error was much over 10%, except in two compounds of Eu, whose values were 20 and 51% too high."}, "notes": ["The indices and the reflectance, at normal incidence, hold well below the gap and above the vibrations, and the polarisability is by Clausius and Mossotti's relation. A single permittivity is a mean over directions, and the single index and the reflectance follow from the mean electronic permittivity. The principal indices are listed lowest first, and the birefringence is their spread.", "Tensors have x along a and y in the plane of a and b, and a Born tensor is that of the atom at its site's listed position, with a row for each direction of the field. An element's sites are numbered in the structure's order.", "The structure's stability wasn't tested in HSE06.", "The remaining notes are on the crystal's structure and ground state.", "In our tests on oxides, the gap in r²SCAN with a U missed measured ones by 0.5 eV on average, and was about as often too wide as too narrow.", "r²SCAN+U can choose the wrong magnetic order, or give one to a crystal that really has none.", "With a U, an order of the d orbitals can distort a crystal far more than it really does."], "caution": "Some of these results are doubtful; see the notes after them.", "structure": {"cell": {"a": 3.996, "b": 3.893, "c": 7.714, "beta": 90.51}, "sites": [["Gd", "2a", 0, 0.1117, 0], ["V", "2a", 0.4984, 0.4467, 0.2988], ["O", "2a", 0.4934, 0.4716, 0.0525], ["O", "2a", 0.4992, 0.0408, 0.815], ["O", "2a", 0.9974, 0.4175, 0.315]], "relaxed_in": "r²SCAN+U (U = 1 eV on V)", "starting_structure": "a calculated one from the Open Quantum Materials Database"}, "values": {"electronic_permittivity": 4.97, "refractive_index": 2.23, "principal_refractive_indices": [2.219, 2.227, 2.246], "birefringence": 0.027, "reflectance_below_the_gap": 0.145, "electronic_polarisability_Å3_per_formula_unit": 8.16, "electronic_permittivity_tensor": [[4.93, 0, -0.01], [0, 5.04, 0], [-0.01, 0, 4.95]], "born_charges_e": [{"site": "Gd", "mean": 4.1, "tensor": [[4.55, -0.02, 0.03], [0.04, 4.03, 0.24], [0.02, 0.2, 3.72]]}, {"site": "V", "mean": 3.63, "tensor": [[2.81, 0.11, -0.04], [0.06, 4.01, 0.04], [-0.08, -0.1, 4.07]]}, {"site": "O1", "mean": -2.71, "tensor": [[-2.23, 0.01, -0.01], [-0.03, -1.93, 0.09], [0.08, 0.18, -3.96]]}, {"site": "O2", "mean": -2.58, "tensor": [[-1.96, 0.11, -0.01], [-0.01, -3.88, -0.27], [-0.03, -0.23, -1.9]]}, {"site": "O3", "mean": -2.44, "tensor": [[-3.17, -0.01, 0.03], [-0.07, -2.24, -0.28], [0.01, -0.26, -1.93]]}]}, "ground_state": {"method": "r²SCAN+U", "program": "our DFT code", "energy_above_hull_meV_per_atom": 196, "magnetic_order": "antiferromagnetic"}, "repeats": [{"of": "the electrons' response", "report": ["Electronic permittivity: no result. Without a U, VASP can't be started in the same filling of the magnetic atoms' orbitals."]}], "notes_on_the_results": {"notes": ["Where the gap without exact exchange is narrow or closed, as it is here, HSE06's electronic permittivity can be far off.", "The remaining notes are on the crystal's structure and ground state.", "The crystal's structure is within 0.1 Å of space group Pmc2_1.", "The crystal's relaxation began in space group P4mm with 5 atoms in the primitive cell, and didn't keep that symmetry.", "The crystal lies 196 meV per atom above another structure of this formula, one from the Materials Project in space group Pnma."]}, "run_times": {"this_property": ["Our DFT code, HSE06 single point (20 atoms, 36 k-points, spin-polarised): 46 min on 16 vCPUs (Intel Xeon).", "Our DFT code, HSE06 DFPT permittivity and Born charges with their ground state (20 atoms, 36 k-points, further k-points of its own for the field's response, spin-polarised): 40 min on 32 vCPUs (Intel Xeon).", "Together these used 34 vCPU-hours."]}}